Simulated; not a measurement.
{"fragment": "Cl", "formula": "Cl", "covered_by": "Cl*, 10 in the cell, or 9.0 a nm²", "face": "Mo(321)", "about": "Part of a network of reactions for the thermal atomic layer deposition of Mo on itself. The slab was cut from the crystal at rev-vdW-DF2's lattice (a = 3.149 Å), and is 8.2 Å thick, with its lowest 45% of atoms held. It has narrow (110) terraces, between close-packed steps. In rev-vdW-DF2's tests of this slab with Cl, CO and an adatom, a finer k-mesh than the energies' moved an energy of adsorption by up to 0.02 eV (0.9%), a wider cell (where the site was the same) by 0.010 eV (0.5%), and more held layers by 0.007 eV (0.4%), where the percentages are of those energies' mean size.", "method": "Plane-wave PAW DFT in our DFT code. rev-vdW-DF2 made the structures and vibrations, from starts that learned potentials proposed, and r²SCAN+rVV10, optB88-vdW and RPBE are single points on those structures. optB88-vdW is close kin to rev-vdW-DF2, so their agreement shows little. RPBE has no dispersion, so it binds large fragments too weakly, to the slab and to each other. A star marks what is adsorbed. Energies are electronic, with no zero-point energy unless they say so. PET-MAD ran with D3 dispersion. The slab is Mo66, with its lowest 30 atoms held, in a cell of 1.11 nm² by 22.5 Å, with a dipole correction. Its k-mesh is 2×2 shifted for structures and 3×3 for energies, which are extrapolated from a Gaussian smearing of 0.2 eV. Each energy had a search for lower electronic states. rev-vdW-DF2's also tested for a magnet, and the other methods have spin only where it found one. In a bond or a structure the slab's atoms are marked (s) and the layer's (l), and z is from the slab's highest atom under the layer alone. Atoms count as bonded within 1.22 times the sum of their covalent radii plus 0.1 Å, and hollows of different stacking aren't told apart. Wavenumbers are with the slab held still, so by the reduced mass the stretch of a bond to one of its atoms is too low, by up to about half where that atom is much the lighter. The layer is held still too, so the stretch of a heavy atom's bond to one of its light atoms can be several times too low. The layer's copies are spectators, and whatever the equation names is added to them. Every structure has that same count, which stay whole on the slab but are arranged anew, and its energy is taken against the layer alone, as its own search arranged it, which needn't be the lowest way. What is added can squeeze the spectators into the rest of a small cell, which can cost more than on a wide face at this coverage. Only a metal atom that is added, bare or in a complex, may bond to spectators, and not if one of its ligands is their like. Any other bond to one counts as another species, and so as another step. Whether such a layer would form, or last at a process's temperature, isn't tested here.", "the_layer_alone_in_rev-vdW-DF2": {"copies_by_their_bonds": {"Cl to 3 Mo": 6, "Cl to 2 Mo": 4}}, "known_errors": ["Against 9 binding energies of H, O and small molecules on Ru, Rh and Ir, derived from measurements, the mean absolute error was 0.33 eV (29% of the mean size) in rev-vdW-DF2, 0.49 (43%) in r²SCAN+rVV10, 0.33 (29%) in optB88-vdW and 0.29 (25%) in RPBE. In rev-vdW-DF2, all of them were too strong. RPBE's error is mostly that of NH₃ and two alkanes, which it binds too weakly or not at all. In rev-vdW-DF2, 7 differences between them of over 0.2 eV (0.61 on average) were 25% off, and 100% had the right sign. So rev-vdW-DF2 missed our pass mark (0.2 eV and 25%, with differences under 50% off and 85% right in sign). Trends between faces are barely tested. No measured case had a halogen, a precursor or a large ligand, or was on Mo or a compound.", "That check is of clean faces. Among spectators only two values were checked, water's binding among O on Ru and CO's barrier to burning among O on Rh (with 0.44 of a layer, against the measured 0.5), and the mean absolute error was 0.18 eV (20% of the mean size) in rev-vdW-DF2, 0.33 (37%) in r²SCAN+rVV10, 0.18 (21%) in optB88-vdW and 0.27 (30%) in RPBE. These are too few for a pass.", "A lower arrangement may exist. A fragment that is no step's reactant has seldom had such a start.", "Of 161 random states and tops on covered faces, a search twice as long from another seed found one lower by over 0.1 eV for 29 (18%), by 1.12 eV at most, and only a higher one for 25. It found one for 1 of the 2 that had none.", "In 14 random cases with no spin in the narrower cells, VASP's r²SCAN+rVV10 gave the saddles' heights over their two ends within 0.008 eV of this program's on average (1.0% of their mean size), and 0.04 eV at worst."], "search": "The learned potential PET-MAD relaxed 56 starts, and then 32 changes to the lowest. Another learned potential relaxed the lowest again. DFT relaxed 5 of the proposed structures.", "reaction": "Cl(g) → Cl*", "its_energy_eV": {"covered": {"rev-vdW-DF2": -3.33, "r²SCAN+rVV10": -3.4, "optB88-vdW": -3.24, "RPBE": -2.5, "range": "0.90 eV, 29% of their mean size (0.16 eV without RPBE)", "signs": "agree"}, "clean": {"rev-vdW-DF2": -4.7, "r²SCAN+rVV10": -4.9, "optB88-vdW": -4.68, "RPBE": -4.27}}, "rise_from_the_clean_face_eV": {"rev-vdW-DF2": 1.37, "r²SCAN+rVV10": 1.49, "optB88-vdW": 1.43, "RPBE": 1.78, "range": "0.41 eV, 27% of their mean size (0.12 eV without RPBE)", "signs": "agree"}, "in_rev-vdW-DF2": {"bonded": "Cl to 2 Mo", "bonded_on_the_clean_face": "Cl to 2 Mo", "bonds_to_the_slab_Å": {"Cl1–Mo(s)": [2.41, 2.46]}, "bader_charge_e": -0.51, "work_function_eV": {"the_layer_alone": 5.02, "with_it": 5.11}, "wavenumbers_cm-1": "85 237 277", "to_the_nearest_spectators_Å": ["Cl1–Cl(l) 3.08", "Cl1–Cl(l) 3.12", "Cl1–Cl(l) 3.45"], "structure_Å": "Cl1 0.00 0.00 1.82; Mo(s) -1.35 0.66 -0.13; Mo(s) 0.47 -1.41 -0.08; Cl(l) -1.77 2.49 1.47; Cl(l) 1.20 -2.87 1.90; Cl(l) -3.35 -0.56 1.19"}, "run_times": ["a search for a fragment's layers with the learned potential PET-MAD (84 atoms): 1,745 s on 16 vCPUs (AMD EPYC).", "anneals by molecular dynamics, and relaxations with a learned potential, and not DFT (76 atoms): 95 s on one shared H100.", "relaxations with a learned potential, and not DFT, 2 runs (76 to 77 atoms): 2 s each on one shared H100.", "rev-vdW-DF2 relaxation of a slab in our DFT code, 10 runs (76 to 77 atoms): 77 to 194 s each on 16 vCPUs (AMD EPYC, Intel Xeon).", "rev-vdW-DF2 single point on a slab in our DFT code, with a search for lower electronic states, 4 runs (76 to 77 atoms): 60 to 867 s each on 16 vCPUs (AMD EPYC, Intel Xeon).", "a search for a fragment's poses with the learned potential PET-MAD (67 atoms): 61 s on 16 vCPUs (AMD EPYC).", "a search for a fragment's poses among spectators with the learned potential PET-MAD (77 atoms): 149 s on 16 vCPUs (AMD EPYC).", "r²SCAN+rVV10 single point on a slab in our DFT code, with a search for lower electronic states, 2 runs (76 to 77 atoms): 144 to 201 s each on 16 vCPUs (AMD EPYC).", "optB88-vdW single point on a slab in our DFT code, with a search for lower electronic states, 2 runs (76 to 77 atoms): 115 to 154 s each on 16 vCPUs (Intel Xeon).", "RPBE single point on a slab in our DFT code, with a search for lower electronic states, 2 runs (76 to 77 atoms): 39 to 63 s each on 16 vCPUs (AMD EPYC).", "rev-vdW-DF2 force constants of an adsorbate by finite differences in our DFT code (77 atoms): 107 s on 16 vCPUs (AMD EPYC)."]}